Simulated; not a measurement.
{"formula": "MgZnGeO4", "space_group": "P4_122", "property": "lattice thermal conductivity", "of": {"temperature_K": 600}, "method": {"name": "the phonons' Boltzmann equation with three-phonon, four-phonon and isotope scattering, and wave-like tunnelling between branches, on forces from r²SCAN", "program": "The DFT code, phono3py 4.13 and FourPhonon 1.3, with our own scripts for the force constants", "known_error": "In our test of r²SCAN near 300 K on 44 crystals that are bonded in three dimensions, it lay typically 13% above single crystals' measured values and 50% above polycrystals', and one in ten was off by a factor of 2."}, "notes": ["The crystal is taken as perfectly ordered, and any mixing of its elements on one kind of site, as in a solid solution, would usually lower the conductivity, and greatly if their masses differ widely.", "The conductivity is a mean over directions, for the perfect lattice as it is at 0 K, whether or not that survives to this temperature.", "The force constants were fitted to the forces in 50 randomly displaced supercells, with Born charges found by perturbation theory with r²SCAN.", "The strongest bonds set the cubic forces' share, which says little of a loosely held atom.", "The carriers' medians are weighted by the heat that each mode carries, and that of the free path needn't be the product of the other two. These medians follow whichever modes still carry the heat, so more scattering can raise them.", "Branches are counted from the lowest at each wavevector.", "The phonons' mesh has 245 wavevectors, and a listed mode's share of the heat is that of all its equivalent wavevectors together. The modes nearest Γ also stand for the longer waves that the mesh misses, so their shares, and those of the lowest frequencies, depend on the mesh.", "Tunnelling between branches is in the conductivity, and is left out of the shares of the heat and of the medians.", "An element's sites are numbered in the order in which the structure lists them.", "Wavevectors q are in the reciprocal axes of the conventional cell.", "The remaining notes are on the crystal's structure and ground state.", "The gap in r²SCAN is typically 20 to 30% too narrow, by our tests."], "structure": {"cell": {"a": 5.895, "c": 8.255}, "sites": [["Mg", "4a", 0, 0.2494, 0], ["Zn", "4c", 0.249, 0.249, 0.375], ["Ge", "4b", 0.5, 0.246, 0], ["O", "8d", 0.0327, 0.2676, 0.7504], ["O", "8d", 0.2679, 0.4812, 0.9809]], "relaxed_in": "r²SCAN", "starting_structure": "a calculated one from the Open Quantum Materials Database"}, "values": {"conductivity_W_per_m_K": 7.9, "conductivity_by_axis_W_per_m_K": {"a": 7.7, "b": 7.7, "c": 8.4}, "isotopically_pure_conductivity_W_per_m_K": 8.0, "conductivity_in_100_nm_grains_W_per_m_K": 5.2, "conductivity_by_axis_within_one_100_nm_grain_W_per_m_K": {"a": 5.0, "b": 5.0, "c": 5.6}, "frequency_below_which_heat_is_carried_in_100_nm_grains_cm-1": {"50%": 88, "90%": 228}, "percent_of_heat_by_the_lowest_three_branches_in_100_nm_grains": 74, "lattice_thermal_diffusivity_mm2_per_s": 2.1, "isochoric_heat_capacity_MJ_per_m3_K": 3.7, "heat_carriers": {"median_free_path_nm": 50, "median_speed_km_per_s": 4.0, "median_lifetime_ps": 10, "percent_of_heat_capacity_that_carries_half_the_heat": 0.41}, "frequency_below_which_heat_is_carried_cm-1": {"50%": 74, "90%": 140}, "percent_of_heat_by_frequency_cm-1": {"0 to 50": 23, "50 to 75": 28, "75 to 100": 21, "100 to 125": 14, "125 to 150": 5, "150 to 175": 1, "175 to 200": 1, "200 to 225": 1, "225 to 250": 2, "over 250": 4}, "percent_of_heat_by_branch": {"1": 24, "2": 33, "3": 25, "4": 3, "5": 3, "6": 0, "7 to 84": 10}, "modes_that_carry_the_most_heat": [{"branch": 3, "at": "q = (1/7, 0, 0)", "equivalent_wavevectors": 4, "frequency_cm-1": 62, "speed_km_per_s": 7.4, "lifetime_ps": 21, "percent_of_heat": 6.9}, {"branch": 2, "at": "q = (1/7, 0, 0)", "equivalent_wavevectors": 4, "frequency_cm-1": 38, "speed_km_per_s": 4.6, "lifetime_ps": 50, "percent_of_heat": 6.6}, {"branch": 3, "at": "q = (1/7, 0, 1/5)", "equivalent_wavevectors": 8, "frequency_cm-1": 88, "speed_km_per_s": 7.2, "lifetime_ps": 11, "percent_of_heat": 6.0}, {"branch": 2, "at": "q = (1/7, 0, 1/5)", "equivalent_wavevectors": 8, "frequency_cm-1": 46, "speed_km_per_s": 4.0, "lifetime_ps": 23, "percent_of_heat": 3.9}, {"branch": 2, "at": "q = (0, 0, 1/5)", "equivalent_wavevectors": 2, "frequency_cm-1": 38, "speed_km_per_s": 4.6, "lifetime_ps": 48, "percent_of_heat": 3.1}, {"branch": 3, "at": "q = (1/7, 1/7, 1/5)", "equivalent_wavevectors": 8, "frequency_cm-1": 103, "speed_km_per_s": 6.5, "lifetime_ps": 7.6, "percent_of_heat": 3.0}, {"branch": 2, "at": "q = (1/7, 1/7, 1/5)", "equivalent_wavevectors": 8, "frequency_cm-1": 63, "speed_km_per_s": 4.3, "lifetime_ps": 16, "percent_of_heat": 2.9}, {"branch": 2, "at": "q = (1/7, 1/7, 0)", "equivalent_wavevectors": 4, "frequency_cm-1": 52, "speed_km_per_s": 4.3, "lifetime_ps": 28, "percent_of_heat": 2.8}], "heat_capacity_weighted_anharmonic_linewidth_percent_of_frequency": 2.7, "cubic_forces_at_classical_thermal_displacements_percent_of_harmonic": 20, "four_phonon_percent_of_heat_carrying_phonons_scattering": 6, "tunnelling_percent_of_conductivity": 11}, "ground_state": {"method": "r²SCAN", "program": "dft", "energy_above_hull_meV_per_atom": 0, "magnetic_order": "none"}, "notes_on_the_results": {"notes": ["The conductivity would be 6% higher without four-phonon scattering, and unchanged in the relaxation-time approximation.", "Our own correction for the longest sound waves, which phono3py's mesh samples poorly, gives 17% of the conductivity.", "The grains' walls are taken to scatter every phonon. The conductivity in grains includes 0.90 W/(m K) of tunnelling, which was calculated again with the walls' scattering added to the modes' widths. The values by axis within one grain include tunnelling.", "Tunnelling isn't calculated again for the mean values without four-phonon scattering and with one isotope of each element, but is held at 0.89 W/(m K).", "By the fitted force constants, the lowest optical mode at Γ is 131 cm⁻¹, moving the atoms mostly perpendicular to c, with 60% of its kinetic energy on Zn, 28% on Ge and 11% on O; and the lowest mode of the waves that double the cell, at Z, is 86 cm⁻¹, moving the atoms mostly perpendicular to c, with 36% of its kinetic energy on Zn, 33% on Ge and 23% on O (12% on O1 and 11% on O2). A mode can be low because its atoms are heavy, so these shares needn't show which atom is held most loosely.", "A separate calculation of its harmonic spectrum, by frozen waves, found no imaginary mode at its own wavevectors."]}, "run_times": {"this_property": ["Drawing of randomly displaced supercells: 3 s on 4 vCPUs (AMD EPYC).", "r²SCAN single point, 54 runs: from 7 s (84 atoms, 4 k-points) to 30 s (140 atoms, 6 k-points) on 16 vCPUs (AMD EPYC), summing to 13 min.", "r²SCAN DFPT permittivity and Born charges with their ground state (28 atoms, 36 k-points, further k-points of its own for the field's response): 20 s on 16 vCPUs (AMD EPYC).", "phono3py and FourPhonon, phonon Boltzmann transport with three-phonon scattering and randomly sampled four-phonon processes, after a fit of force constants to given forces (28 atoms, 245 three-phonon q-points): 5.2 min on 16 vCPUs (AMD EPYC).", "Together these used 5.0 vCPU-hours."]}}